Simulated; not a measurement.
{"formula": "YTiO3", "space_group": "Pnma", "property": "the electronic and static permittivities, Born charges and optical vibrations at Γ", "method": {"name": "the dielectric response, starting from the crystal as relaxed in HSE06", "program": "our DFT code", "run_in": "HSE06", "as_run": ["Our DFT code calculated the response to a field and the vibrations at Γ by perturbation theory in HSE06, for the relaxed crystal, in its magnetic order. The force constants come from a coarser k-mesh than usual, on which soft polar vibrations come out too soft."], "by_quantity": ["birefringence: HSE06, of the electrons alone, at long wavelengths; in size", "refractive index: HSE06, of the electrons alone, at long wavelengths"], "in_general": "Perturbation theory gives the electronic permittivity and, except in most magnets, the Born charges. Where it can't take the ground state's functional, another stands in. Harmonic vibrations give the ions' part. Against measurements, r²SCAN's electronic permittivity was typically 5% off (HSE06's 2%), at worst 31% high or 66% low, and the top frequency 3%. Across 120 crystals, r²SCAN's static permittivity was typically 4% off below 20, and 21% above. Our DFT code gives the electrons' response and force constants. A repeat uses VASP. Our own scripts take slopes where runs give only forces or Berry phases, impose symmetry and sum rules, find the modes, and apply Gonze and Lee's formulas."}, "notes": ["Our DFT code calculated the response to a field and the vibrations at Γ by perturbation theory in HSE06, for the relaxed crystal, in its magnetic order. The force constants come from a coarser k-mesh than usual, on which soft polar vibrations come out too soft."], "structure": {"cell": {"a": 5.701, "b": 7.587, "c": 5.318}, "sites": [["Y", "4c", 0.0744, 0.25, 0.4765], ["Ti", "4a", 0, 0, 0], ["O", "4c", 0.4562, 0.25, 0.6236], ["O", "8d", 0.1899, 0.5585, 0.6911]], "relaxed_in": "HSE06", "starting_structure": "a measured one from the Crystallography Open Database"}, "values": {"electronic_permittivity": 4.85, "static_permittivity": 19.7, "refractive_index": 2.201, "birefringence": 0.073, "lowest_optical_vibration_at_Γ_in_cm⁻¹": 109, "highest_vibration_at_Γ_without_the_longitudinal_shift_in_cm⁻¹": 675, "highest_vibration_at_Γ_with_the_longitudinal_shift_in_cm⁻¹": 693}, "notes_on_the_results": {"notes": ["Electronic permittivity ε∞, with the ions held: 4.95 along a, 4.64 along b and 4.95 along c, with a mean of 4.85. Well below the gap and above the vibrations, the mean gives a refractive index of 2.201, and the birefringence is 0.073.", "Born charges in e, as means over directions: Y +3.91, Ti +3.64 (principal values +3.13, +3.87 and +3.92), O1 −2.60 (principal values −3.37, −2.75 and −1.68), O2 −2.48 (principal values −3.27, −2.22 and −1.94).", "Static permittivity, with the ions free and the cell held: 16.7 along a, 23.8 along b and 18.7 along c, with a mean of 19.7. Of the 14.9 that the ions add to the mean, 3.33 comes from the vibration at 158 cm⁻¹ (kinetic energy 54% O, 32% Y and 15% Ti), 1.80 from that at 203 cm⁻¹ (44% Y, 33% O and 23% Ti) and 1.59 from that at 373 cm⁻¹ (51% Ti and 42% O). The lowest vibration that adds 0.1 or more is at 135 cm⁻¹ (74% Y and 20% Ti), and adds 0.15. The polar vibrations' mean frequency, weighted by what each adds and taken over inverse squares, is 232 cm⁻¹.", "Optical vibrations at Γ, without the longitudinal shift, run from 109 to 675 cm⁻¹, and number 57. The lowest one's kinetic energy is 76% Y and 17% O, and the highest one's 100% O. With the field that a long polar wave brings, the highest frequency in any direction is 693 cm⁻¹, and that vibration's kinetic energy is 74% O and 21% Ti."]}, "run_times": {"this_calculation": ["Our DFT code, HSE06 DFPT Γ-point phonons with their ground state (20 atoms, 24 k-points, spin-polarised): 29 min on 32 vCPUs (AMD EPYC).", "Our DFT code, HSE06 single point (20 atoms, 36 k-points, spin-polarised): 30 s on 16 vCPUs (AMD EPYC).", "Our DFT code, HSE06 DFPT permittivity and Born charges with their ground state (20 atoms, 36 k-points, 144-point k-mesh for the field's response in a reduced basis, 18-point k-mesh for the exact exchange in that response, spin-polarised): 40 min on 32 vCPUs (AMD EPYC).", "Together these used 37 vCPU-hours."]}}